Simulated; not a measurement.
{"series": "The Σ57 (445)[1-10] symmetric tilt boundary in bcc crystals", "what_changes": "the crystal", "about": "These values are gathered from the members' own records, and the series may have further members that aren't given here. A pair of members is compared in the methods that have both. The methods disagree on it if two put it in opposite orders, each by more than any stated margin, and it's otherwise too close to tell if one is within that margin. Signs are counted likewise. A percentage is null where the mean size is within the margin. Agreement between methods doesn't show that they're right.", "quantities": [{"quantity": "the boundary's energy, in J/m²", "methods_and_checks": ["DFT at 0 K in the DFT code, on the lowest form that a search with potentials found, but for any that was set aside. r²SCAN relaxed it, and PBEsol and RPBE are single points, scaled to their own bulk volumes. The parted faces keep the boundary's repeat, with no larger reconstruction, and may keep part of the boundary. This sort missed its lab check, of clean boundaries in metals. The median of three of our higher-energy boundaries stood for a polycrystal. The energies were measured hot, and ours are at 0 K. Works of separation are unchecked."], "members": [{"member": "Mo", "r²SCAN": 2.103, "PBEsol": 2.05, "RPBE": 1.876}, {"member": "W", "r²SCAN": 2.698, "PBEsol": 2.578, "RPBE": 2.395}], "agreement": {"margin": 0.02, "all methods": {"on_each_member's_sign": {"agree": 2, "disagree": 0}, "on_each_pair's_order": {"agree": 1, "disagree": 0}}, "PBEsol against r²SCAN": {"on_each_member's_sign": {"agree": 2, "disagree": 0}, "on_each_pair's_order": {"agree": 1, "disagree": 0}, "mean_difference": -0.0865, "mean_absolute_difference_as_percent_of_the_mean_size": 3.6, "mean_absolute_difference_in_changes_between_members_as_percent_of_their_mean_size": 11.3}, "RPBE against r²SCAN": {"on_each_member's_sign": {"agree": 2, "disagree": 0}, "on_each_pair's_order": {"agree": 1, "disagree": 0}, "mean_difference": -0.265, "mean_absolute_difference_as_percent_of_the_mean_size": 11.0, "mean_absolute_difference_in_changes_between_members_as_percent_of_their_mean_size": 12.8}}}, {"quantity": "the work of separation, in J/m²", "methods_and_checks": ["DFT at 0 K in the DFT code, on the lowest form that a search with potentials found, but for any that was set aside. r²SCAN relaxed it, and PBEsol and RPBE are single points, scaled to their own bulk volumes. The parted faces keep the boundary's repeat, with no larger reconstruction, and may keep part of the boundary. This sort missed its lab check, of clean boundaries in metals. The median of three of our higher-energy boundaries stood for a polycrystal. The energies were measured hot, and ours are at 0 K. Works of separation are unchecked."], "members": [{"member": "Mo", "r²SCAN": 4.4, "PBEsol": 4.72, "RPBE": 3.8}, {"member": "W", "r²SCAN": 5.05, "PBEsol": 5.27, "RPBE": 4.39}], "agreement": {"margin": 0.04, "all methods": {"on_each_member's_sign": {"agree": 2, "disagree": 0}, "on_each_pair's_order": {"agree": 1, "disagree": 0}}, "PBEsol against r²SCAN": {"on_each_member's_sign": {"agree": 2, "disagree": 0}, "on_each_pair's_order": {"agree": 1, "disagree": 0}, "mean_difference": 0.27, "mean_absolute_difference_as_percent_of_the_mean_size": 5.7, "mean_absolute_difference_in_changes_between_members_as_percent_of_their_mean_size": 15.4}, "RPBE against r²SCAN": {"on_each_member's_sign": {"agree": 2, "disagree": 0}, "on_each_pair's_order": {"agree": 1, "disagree": 0}, "mean_difference": -0.63, "mean_absolute_difference_as_percent_of_the_mean_size": 13.3, "mean_absolute_difference_in_changes_between_members_as_percent_of_their_mean_size": 9.2}}}, {"quantity": "the excess volume, in Å³/Å²", "methods_and_checks": ["DFT at 0 K in the DFT code, on the lowest form that a search with potentials found, but for any that was set aside. r²SCAN relaxed it, and PBEsol and RPBE are single points, scaled to their own bulk volumes. The parted faces keep the boundary's repeat, with no larger reconstruction, and may keep part of the boundary. This sort missed its lab check, of clean boundaries in metals. The median of three of our higher-energy boundaries stood for a polycrystal. The energies were measured hot, and ours are at 0 K. Works of separation are unchecked."], "members": [{"member": "Mo", "r²SCAN": 0.23}, {"member": "W", "r²SCAN": 0.31}]}]}